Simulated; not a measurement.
{"formula": "CsDyMo2O8", "space_group": "P2/c", "property": "surface energy and band edges", "of": {"face": "(1 0 1)", "termination": "O, with O at 0.30 Å and 2 O at 0.62 Å beneath it as cut"}, "method": {"name": "r²SCAN on a slab, with HSE06 for the band edges that are marked so", "program": "our DFT code", "known_error": "In our tests on ten faces, ionisation energies were on average 0.4 eV off in HSE06 and 0.8 in r²SCAN, and up to 1.1 and 1.7 too low (MgO), and seven faces' affinities 0.3 and 0.4 eV off on average, and up to 0.9 and 1.2; the surface energy is untested."}, "notes": ["The band edges are the crystal's own, and leave out the face's states in the gap.", "The cut breaks 9.3 Cs–O (3.15 to 3.53 Å) and 6.2 Dy–O (2.29 to 2.44 Å) bonds per nm², for the two new faces together.", "The band edges leave out the 4f levels of Dy, which may really lie in the gap and set the ionisation energy or the affinity.", "The slab is bare and stoichiometric. A learned potential (PET-OMat) chose its cut and starting positions, from which r²SCAN relaxed it, with its middle held. A reconstruction may have been missed.", "The remaining notes are on the crystal's structure and ground state.", "Dy is calculated as trivalent, with its 4f electrons held in the core, so their moment and levels are left out. Its PAW file is pslibrary's, regenerated with an added f projector that was set by agreement with VASP.", "The gap in r²SCAN is usually too narrow, but the 4f levels that are left out, above all Pr's and Tb's, can really lie inside a wide gap, and make the real one narrower still."], "structure": {"cell": {"a": 9.664, "b": 5.029, "c": 7.977, "beta": 93.07}, "sites": [["Cs", "2e", 0, 0.062, 0.25], ["Dy", "2f", 0.5, 0.9987, 0.25], ["Mo", "4g", 0.3066, 0.479, 0.4871], ["O", "4g", 0.1423, 0.3879, 0.9741], ["O", "4g", 0.3162, 0.2596, 0.3132], ["O", "4g", 0.3161, 0.2635, 0.6639], ["O", "4g", 0.4343, 0.2494, 0.9958]], "relaxed_in": "r²SCAN", "starting_structure": "a calculated one from the Materials Project", "slab": {"atoms": 72, "thickness_A": 18.0, "surface_cell": {"a": 5.03, "b": 12.86, "gamma": 90.0}}}, "values": {"surface_energy_J_per_m2": 0.41, "ionisation_energy_eV": 7.81, "electron_affinity_eV": 3.88, "ionisation_energy_hse06_eV": 8.59, "electron_affinity_hse06_eV": 3.58, "gap_at_face_eV": 3.65, "filled_surface_states_above_valence_top_eV": 0.28, "tensile_surface_stress_averaged_over_directions_N_per_m": 0.4, "outer_atoms_move_out_from_slab_middle_A": {"O": 0.41}}, "ground_state": {"method": "r²SCAN", "program": "our DFT code", "energy_above_hull_meV_per_atom": 0, "magnetic_order_without_4f_moments": "none"}, "run_times": {"this_property": ["The learned potential PET-OMat, first guess at the structure, which DFT may not use (24 atoms): 11 s on 4 vCPUs (AMD EPYC).", "The learned potential PET-OMat, screening and relaxations of candidate slabs, 3 runs (at most 128 atoms): from 3.4 min (1 face) to 15 min (15 faces) on 16 vCPUs (AMD EPYC), summing to 22 min.", "Our DFT code, r²SCAN relaxation in a fixed cell, 6 runs (cell with vacuum): from 41 s (48 atoms, 8 k-points, 7 steps) to 1.8 min (144 atoms, 6 k-points, 2 steps) on 16 vCPUs (Intel Xeon), summing to 7.0 min.", "Our DFT code, r²SCAN single point, 10 runs: from 12 s (48 atoms, 18 k-points) to 79 s (144 atoms, 6 k-points, cell with vacuum) on 16 vCPUs (Intel Xeon), summing to 5.4 min.", "Our DFT code, r²SCAN single point, 2 runs (24 atoms): 22 s (40 k-points) and 22 s (32 k-points) on 4 vCPUs (Intel Xeon).", "Our DFT code, r²SCAN single point with band energies, 3 runs (cell with vacuum): from 99 s (72 atoms, 8 k-points, bands at 22 k-points) to 3.4 min (144 atoms, 6 k-points, bands at 14 k-points) on 16 vCPUs (Intel Xeon), summing to 6.7 min.", "Our DFT code, r²SCAN single point with band energies, 2 runs (24 atoms, bands at 1 k-point): 13 s (18 k-points) and 15 s (24 k-points) on 4 vCPUs (Intel Xeon).", "Our DFT code, HSE06 single point with band energies (24 atoms, 18 k-points, bands at 2 k-points): 2.8 min on 16 vCPUs (Intel Xeon).", "Our DFT code, HSE06 single point (96 atoms, 4 k-points, cell with vacuum): 4.8 h on 32 vCPUs (Intel Xeon).", "Our DFT code, HSE06 single point, 2 runs (48 atoms, 3 k-points, cell with vacuum): 8.2 to 12 min each on 16 vCPUs.", "Together these used 171 vCPU-hours.", "These runs were for 3 cuts of its faces together."]}}